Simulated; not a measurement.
{"formula": "MgO", "space_group": "Fm-3m", "property": "a dopant's or impurity's charge states, levels and formation energy", "of": {"defect": "interstitial Pt"}, "series": ["Guests between the atoms in MgO (Fm-3m)", "Pt between the atoms in different crystals"], "results": {"r²SCAN": {"method": {"name": "r²SCAN supercell at one k-point, searched from several starting structures in PBEsol, corrected for its size, and set against HSE06's band edges, with the energies of the states that are stable or nearly so from a larger supercell of 160 atoms", "program": "VASP 6.6.1 for the supercells and the alignment of the band edges, and our DFT code for the host's permittivities, gap in HSE06 and competing phases, with our own scripts for the search, the relaxations and the size correction", "known_error": "As it's run here, against 10 measured levels of interstitials (all in Si or Ge), this method was 0.08 eV off on average, or 7% of the gap (18% at worst), where guessing mid-gap is 27% off. Any that it didn't find in the gap (2) count as at its edge. That passed our mark. As it's run here, against 33 measured levels of 4d and 5d metals on a site (21 in Si or Ge), this method was 0.18 eV off on average, or 14% of the gap (35% at worst), and mostly too high, where guessing mid-gap is 26% off. Any that it didn't find in the gap (5) count as at its edge. That passed our mark. The tests of the method as it's run here weren't blind: the calculation, and our rules for which values count, were refined after results on those cases had been seen, though nothing was fitted to them. Formation energies were checked only for 8 interstitial 3d metals in Si, and were 0.43 eV (16%) from measured ones on average, and mostly too low.", "formation_energies": "They are VASP's, all lowered by 0.03 eV, which is our DFT code's difference from it on single points at a charge of 0, each with its own elements. That is because VASP's PAW files here are lighter. At a charge of +4 the shifted energy still lies about 0.23 eV above our DFT code's."}, "values": {"host_band_gap_in_HSE06_eV": 6.54, "stable_charges": [4, 2, 1, 0], "further_charges_may_be_stable": true, "transition_levels": [{"charges": "+4/+2", "above_valence_band_eV": 0.8, "below_conduction_band_eV": 5.74}, {"charges": "+2/+1", "above_valence_band_eV": 2.46, "below_conduction_band_eV": 4.08}, {"charges": "+1/0", "above_valence_band_eV": 2.79, "below_conduction_band_eV": 3.75}], "formation_energy_with_fermi_level_at_valence_band_top_eV": {"+4": 3.68, "+3": 4.53, "+2": 5.28, "+1": 7.74, "0": 10.53}, "formation_energy_with_fermi_level_in_mid_gap_eV": 10.53, "growth_for_these_energies": {"favours_the_defect": "most", "chemical_potentials_from_elements_at_0_K_eV": {"Pt": 0.0}, "in_equilibrium_with": ["elemental Pt"]}, "unpaired_electrons": {"+4": 0, "+2": 0, "+1": 1, "0": 0}, "capture_of_a_carrier": {"charge_before": 1, "captures": "electron", "zero_phonon_line_eV": 3.75, "relaxation_energy_eV": 1.4, "mean_phonon_energy_meV": 64, "huang_rhys_factor": 21.8, "classical_barrier_to_nonradiative_capture_eV": 0.99, "emission_peak_if_radiative_eV": 2.35, "emission_width_at_300_K_eV": 0.77}}, "bader_charges": {"method": "Bader's partition of r²SCAN's density in our DFT code, on VASP's structures and spins, in units of e. They are usually much smaller than formal charges.", "by_the_cell's_charge": {"+4": {"guest": 1.4, "nearest_neighbours": [{"element": "Mg", "count": 1, "mean_charge": 1.66, "in_the_perfect_crystal": 1.74}, {"element": "O", "count": 6, "mean_charge": -1.42, "in_the_perfect_crystal": -1.74}]}, "+2": {"guest": 0.45, "nearest_neighbours": [{"element": "Mg", "count": 2, "mean_charge": 1.7, "in_the_perfect_crystal": 1.74}, {"element": "O", "count": 4, "mean_charge": -1.45, "in_the_perfect_crystal": -1.74}]}, "+1": {"guest": -0.06, "nearest_neighbours": [{"element": "Mg", "count": 2, "mean_charge": 1.69, "in_the_perfect_crystal": 1.74}, {"element": "O", "count": 3, "mean_charge": -1.48, "in_the_perfect_crystal": -1.74}]}, "0": {"guest": -0.55, "nearest_neighbours": [{"element": "Mg", "count": 2, "mean_charge": 1.68, "in_the_perfect_crystal": 1.74}, {"element": "O", "count": 2, "mean_charge": -1.48, "in_the_perfect_crystal": -1.74}]}}}, "second_code": {"method": "Our DFT code repeated the stable states in r²SCAN as single points on VASP's structures and spins, with its own PAW files and its own energies of the elements. It then searched each for a lower electronic state, with the spin free and the atoms held. The structures, the band edges, any change in a larger supercell and any hydrogen-like estimate are taken from the first calculation, so those aren't checked.", "levels_above_valence_band": {"(+4/+2)": {"VASP_eV": 0.8, "dft_eV": 0.88, "difference_as_percent_of_the_gap": 1.1}, "(+2/+1)": {"VASP_eV": 2.46, "dft_eV": 2.52, "difference_as_percent_of_the_gap": 0.9}, "(+1/0)": {"VASP_eV": 2.79, "dft_eV": 2.8, "difference_as_percent_of_the_gap": 0.3}}, "formation_energy_from_the_elements_in_mid_gap": {"VASP_eV": 10.55, "dft_eV": 10.53, "difference_as_percent": -0.3}, "search_by_charge": {"+4": "It found no state more than 0.05 eV lower.", "+2": "It found no state more than 0.05 eV lower.", "+1": "It found no state more than 0.05 eV lower.", "0": "It found no state more than 0.05 eV lower."}}, "g0w0": {"method": "Our DFT code ran G₀W₀ from r²SCAN, without spin–orbit coupling, on the host's own cell, with a k-mesh of 5×5×5, and on the defect's closed shells, with the supercell's 78 sites and one k-point. A closed shell's quasiparticle gives the level with the atoms held, and our own code corrects that for the cell's size, taking its charge as a point. VASP's energy of the relaxation that follows is added where an electron leaves, and subtracted where one arrives. A level that takes several electrons at once is the mean of its steps. These levels weren't converged in the cell's size or checked against measurements, and a d or f level can depend strongly on the functional from which G₀W₀ starts.", "host's_gap_eV": 8.15, "levels": {"(+4/+2)": {"r²SCAN's_level_as_percent_of_HSE06's_gap": 12, "G₀W₀'s_level_above_its_valence_band_eV": 1.13, "as_percent_of_its_gap": 14, "steps": [{"from_charge": 4, "to_charge": 3, "G₀W₀'s_level_with_the_atoms_held_eV": 3.23, "r²SCAN's_relaxation_energy_eV": 2.03, "change_in_a_larger_supercell_eV": 0.11}, {"from_charge": 2, "to_charge": 3, "G₀W₀'s_level_with_the_atoms_held_eV": -0.04, "r²SCAN's_relaxation_energy_eV": 0.76, "change_in_a_larger_supercell_eV": 0.22}]}, "(+2/+1)": {"r²SCAN's_level_as_percent_of_HSE06's_gap": 38, "G₀W₀'s_level_above_its_valence_band_eV": 3.01, "as_percent_of_its_gap": 37, "steps": [{"from_charge": 2, "to_charge": 1, "G₀W₀'s_level_with_the_atoms_held_eV": 5.14, "r²SCAN's_relaxation_energy_eV": 2.21, "change_in_a_larger_supercell_eV": 0.07}]}, "(+1/0)": {"r²SCAN's_level_as_percent_of_HSE06's_gap": 43, "G₀W₀'s_level_above_its_valence_band_eV": 3.3, "as_percent_of_its_gap": 40, "steps": [{"from_charge": 0, "to_charge": 1, "G₀W₀'s_level_with_the_atoms_held_eV": 2.11, "r²SCAN's_relaxation_energy_eV": 1.15, "change_in_a_larger_supercell_eV": 0.04}]}}}}, "HSE06": {"method": {"name": "HSE06 supercell at one k-point, with the atoms relaxed from where r²SCAN left them after a search in PBEsol, and corrected for its size, with r²SCAN's changes of energy in a larger supercell of 160 atoms", "program": "Our DFT code, after the semilocal runs in VASP 6.6.1, with our own scripts for the search, the relaxations and the size correction", "known_error": "As it's run here, against 9 measured levels of interstitials (all in Si or Ge), this method was 0.13 eV off on average, or 12% of the gap (28% at worst), where guessing mid-gap is 26% off. Any that it didn't find in the gap (2) count as at its edge. That missed our pass mark, since it lacked over a fifth of the levels. It gave no value for 1 more. As it's run here, against 33 measured levels of 4d and 5d metals on a site (21 in Si or Ge), this method was 0.12 eV off on average, or 10% of the gap (32% at worst), and mostly too high, where guessing mid-gap is 26% off. Any that it didn't find in the gap (6) count as at its edge. That passed our mark. The tests of the method as it's run here weren't blind: the calculation, and our rules for which values count, were refined after results on those cases had been seen, though nothing was fitted to them."}, "values": {"host_band_gap_eV": 6.54, "stable_charges": [4, 2, 1, 0], "further_charges_may_be_stable": true, "transition_levels": [{"charges": "+4/+2", "above_valence_band_eV": 0.76, "below_conduction_band_eV": 5.78}, {"charges": "+2/+1", "above_valence_band_eV": 2.54, "below_conduction_band_eV": 3.99}, {"charges": "+1/0", "above_valence_band_eV": 2.71, "below_conduction_band_eV": 3.83}], "capture_of_a_carrier": {"charge_before": 1, "captures": "electron", "zero_phonon_line_eV": 3.83, "relaxation_energy_eV": 1.48, "mean_phonon_energy_meV": 65, "huang_rhys_factor": 22.6, "classical_barrier_to_nonradiative_capture_eV": 0.93, "emission_peak_if_radiative_eV": 2.35, "emission_width_at_300_K_eV": 0.79}}}, "DD-RSH-CAM": {"method": {"name": "DD-RSH-CAM supercell at one k-point, with the atoms relaxed from where r²SCAN left them after a search in PBEsol, and corrected for its size, with r²SCAN's changes of energy in a larger supercell of 160 atoms", "program": "Our DFT code, after the semilocal runs in VASP 6.6.1, with our own scripts for the search, the relaxations and the size correction", "known_error": "As it's run here, against 9 measured levels of interstitials (all in Si or Ge), this method was 0.23 eV off on average, or 20% of the gap (54% at worst), and mostly too high, where guessing mid-gap is 26% off. Any that it didn't find in the gap (2) count as at its edge. That missed our pass mark, since it lacked over a fifth of the levels. It gave no value for 1 more. As it's run here, against 31 measured levels of 4d and 5d metals on a site (21 in Si or Ge), this method was 0.17 eV off on average, or 13% of the gap (32% at worst), and mostly too high, where guessing mid-gap is 25% off. Any that it didn't find in the gap (6) count as at its edge. That passed our mark. It gave no value for 2 more. The tests of the method as it's run here weren't blind: the calculation, and our rules for which values count, were refined after results on those cases had been seen, though nothing was fitted to them."}, "values": {"host_band_gap_eV": 8.53, "stable_charges": [4, 2, 1, 0], "further_charges_may_be_stable": true, "transition_levels": [{"charges": "+4/+2", "above_valence_band_eV": 1.96, "below_conduction_band_eV": 6.57}, {"charges": "+2/+1", "above_valence_band_eV": 3.97, "below_conduction_band_eV": 4.56}, {"charges": "+1/0", "above_valence_band_eV": 4.08, "below_conduction_band_eV": 4.44}], "capture_of_a_carrier": {"charge_before": 1, "captures": "electron", "zero_phonon_line_eV": 4.44, "relaxation_energy_eV": 1.58, "mean_phonon_energy_meV": 67, "huang_rhys_factor": 23.7, "classical_barrier_to_nonradiative_capture_eV": 1.3, "emission_peak_if_radiative_eV": 2.87, "emission_width_at_300_K_eV": 0.82}}}}, "agreement": "The functionals r²SCAN, HSE06 and DD-RSH-CAM agree that this defect can turn positive (a donor level), and that it is stable at a charge of +4, +2, +1 and 0. A level counts here however deep it is, and needn't dope the crystal. Further charges may be stable in each. Of the levels that can be compared, (+4/+2) differs most: r²SCAN, HSE06 and DD-RSH-CAM put it 12%, 12% and 23% of the way up their gaps, and differ by 11% of the gap. These results aren't independent: the hybrids start from r²SCAN's structures and spins, or from each other's, and try no other charge, and r²SCAN takes HSE06's band edges.", "formation_energy_from_the_elements_in_mid_gap": {"about": "The guest comes from its element at 0 K, and any atom that it replaces returns to its own, so no compound limits their chemical potentials. The Fermi level is in the middle of HSE06's gap, and each method has its own lowest charge there. The elements have r²SCAN's structures and magnetic orders in each method, but for weak moments and moves worth under 0.05 eV, and any change that r²SCAN found in a larger supercell is added in each. Unless it's noted otherwise, the r²SCAN and rev-vdW-DF2 values are VASP's, shifted by our DFT code's difference from it on single points in r²SCAN. The HSE06 value comes from the same code and supercells as its levels, with no dispersion forces. The rev-vdW-DF2 value comes from single points in VASP on r²SCAN's structures and spins, at each charge within 0.5 eV of the lowest in r²SCAN. HSE06's and rev-vdW-DF2's formation energies haven't been checked against measurements. HSE06's value rests on elemental Pt, and a hybrid is poorly suited to a metal with partly filled d bands.", "r²SCAN": {"program": "VASP, shifted towards our DFT code", "charge": 0, "energy_eV": 10.53}, "HSE06": {"program": "our DFT code", "charge": 0, "energy_eV": 10.18, "by_charge_with_fermi_level_at_valence_band_top_eV": {"+4": 3.4, "+2": 4.92, "+1": 7.46, "0": 10.18}}, "rev-vdW-DF2": {"program": "VASP, shifted towards our DFT code", "charge": 0, "energy_eV": 10.66}, "agreement": {"on_the_sign": "they agree", "spread_eV": 0.48, "spread_as_percent_of_the_mean_size": 5}}, "explaining_quantities": {"about": "These are for the first supercell, and the charges that came out stable, except those whose energy is only an estimate. Each functional relaxes from the last one's structure, and stops once it's predicted to gain under 8 meV more (16 in r²SCAN, after its first step), so distances may be a few hundredths of an Å off its own minimum, or still the last one's. One k-point can split bonds that should be equal, by as much as 6% for a soft centre in a narrow gap, and so a splitting of that size doesn't show a real distortion. A guest's move off its site may be false too. Orbitals are Kohn–Sham ones at the supercell's one k-point, which misses the band edges, and count from that functional's own valence-band top with no correction for the cell's charge, so they aren't transition levels. The nearest atoms needn't all be bonded.", "host_band_edges_on_r²SCAN's_structure_with_the_mean_potentials_aligned": {"r²SCAN": {"valence_band_top_eV": 0.0, "conduction_band_bottom_eV": 5.66}, "HSE06": {"valence_band_top_eV": -0.84, "conduction_band_bottom_eV": 5.7}}, "host_static_permittivity_in_r²SCAN_principal_values": [9.8, 9.8, 9.8], "r²SCAN": {"moments_and_shares": "within VASP's atomic spheres", "by_charge": {"+4": {"nearest_atoms_Å": {"O": [2.01, 2.01, 2.01, 2.11, 2.12, 2.12], "Mg": [2.28]}, "largest_move_of_a_host_atom_Å": 2.11, "the_cell's_moment_μB": 0, "highest_filled_orbital": {"eV": -0.46, "percent_on_the_guest": 3}, "lowest_empty_orbital": {"eV": 2.21, "percent_on_the_guest": 56}}, "+2": {"nearest_atoms_Å": {"O": [1.94, 1.95, 2.15, 2.15], "Mg": [2.22, 2.22]}, "largest_move_of_a_host_atom_Å": 0.77, "the_cell's_moment_μB": 0, "highest_filled_orbital": {"eV": 0.64, "percent_on_the_guest": 47}, "lowest_empty_orbital": {"eV": 3.3, "percent_on_the_guest": 58}}, "+1": {"nearest_atoms_Å": {"O": [1.97, 1.97, 2.33], "Mg": [2.19, 2.25]}, "largest_move_of_a_host_atom_Å": 0.86, "the_cell's_moment_μB": 1, "moment_on_the_guest_μB": 0.54, "highest_filled_orbital": {"eV": 1.28, "percent_on_the_guest": 50}, "lowest_empty_orbital": {"eV": 2.48, "percent_on_the_guest": 60}}, "0": {"nearest_atoms_Å": {"O": [1.96, 1.96], "Mg": [2.19, 2.21]}, "largest_move_of_a_host_atom_Å": 0.74, "the_cell's_moment_μB": 0, "highest_filled_orbital": {"eV": 1.85, "percent_on_the_guest": 55}, "lowest_empty_orbital": {"eV": 6.33, "percent_on_the_guest": 11}}}}, "HSE06": {"moments_and_shares": "Hirshfeld's and Voronoi's, in our DFT code", "by_charge": {"+4": {"nearest_atoms_Å": {"O": [1.98, 1.98, 1.99, 2.08, 2.09, 2.09], "Mg": [2.29]}, "largest_move_of_a_host_atom_Å": 2.13, "the_cell's_moment_μB": 0, "highest_filled_orbital": {"eV": -0.46, "percent_on_the_guest": 2}, "lowest_empty_orbital": {"eV": 3.86, "percent_on_the_guest": 48}}, "+2": {"nearest_atoms_Å": {"O": [1.93, 1.93, 2.11, 2.11], "Mg": [2.24, 2.24]}, "largest_move_of_a_host_atom_Å": 0.78, "the_cell's_moment_μB": 0, "highest_filled_orbital": {"eV": 0.68, "percent_on_the_guest": 39}, "lowest_empty_orbital": {"eV": 4.98, "percent_on_the_guest": 43}}, "+1": {"nearest_atoms_Å": {"O": [1.95, 1.95, 2.29], "Mg": [2.2, 2.26]}, "largest_move_of_a_host_atom_Å": 0.88, "the_cell's_moment_μB": 1, "moment_on_the_guest_μB": 0.55, "highest_filled_orbital": {"eV": 1.6, "percent_on_the_guest": 41}, "lowest_empty_orbital": {"eV": 3.83, "percent_on_the_guest": 50}}, "0": {"nearest_atoms_Å": {"O": [1.95, 1.95], "Mg": [2.2, 2.21]}, "largest_move_of_a_host_atom_Å": 0.74, "the_cell's_moment_μB": 0, "highest_filled_orbital": {"eV": 2.17, "percent_on_the_guest": 44}, "lowest_empty_orbital": {"eV": 7.28, "percent_on_the_guest": 4}}}}, "DD-RSH-CAM": {"moments_and_shares": "Hirshfeld's and Voronoi's, in our DFT code", "by_charge": {"+4": {"nearest_atoms_Å": {"O": [1.96, 1.97, 1.97, 2.05, 2.06, 2.07], "Mg": [2.29]}, "largest_move_of_a_host_atom_Å": 2.14, "the_cell's_moment_μB": 0, "highest_filled_orbital": {"eV": -0.48, "percent_on_the_guest": 2}, "lowest_empty_orbital": {"eV": 6.43, "percent_on_the_guest": 48}}, "+2": {"nearest_atoms_Å": {"O": [1.93, 1.93, 2.08, 2.08], "Mg": [2.24, 2.24]}, "largest_move_of_a_host_atom_Å": 0.78, "the_cell's_moment_μB": 0, "highest_filled_orbital": {"eV": 0.66, "percent_on_the_guest": 39}, "lowest_empty_orbital": {"eV": 7.56, "percent_on_the_guest": 39}}, "+1": {"nearest_atoms_Å": {"O": [1.94, 1.94, 2.3], "Mg": [2.22, 2.26]}, "largest_move_of_a_host_atom_Å": 0.9, "the_cell's_moment_μB": 1, "moment_on_the_guest_μB": 0.59, "highest_filled_orbital": {"eV": 1.79, "percent_on_the_guest": 42}, "lowest_empty_orbital": {"eV": 6.27, "percent_on_the_guest": 50}}, "0": {"nearest_atoms_Å": {"O": [1.95, 1.95], "Mg": [2.2, 2.21]}, "largest_move_of_a_host_atom_Å": 0.74, "the_cell's_moment_μB": 0, "highest_filled_orbital": {"eV": 2.55, "percent_on_the_guest": 46}, "lowest_empty_orbital": {"eV": 9.33, "percent_on_the_guest": 4}}}}}, "structure": {"host": {"relaxed_in": "r²SCAN", "relaxed_by": "our DFT code", "cell": {"a": 4.204}, "sites": [["Mg", "4a", 0, 0, 0], ["O", "4b", 0.5, 0.5, 0.5]], "starting_structure": "a measured one from the Crystallography Open Database"}, "defect_in_r²SCAN": {"supercell_vectors_Å": [[-6.306, 4.204, 6.306], [-6.306, -6.306, 4.204], [6.306, 4.204, 6.306]], "the_16_nearest_atoms_from_the_guest_by_charge_Å": {"+4": [["O", -0.09, 2.0, 0.07], ["O", -0.09, -0.1, -2.0], ["O", 2.0, -0.08, 0.07], ["O", -0.04, -0.05, 2.11], ["O", -2.11, -0.12, 0.15], ["O", -0.09, -2.12, 0.16], ["Mg", -1.26, -1.28, 1.41], ["Mg", 2.06, -0.09, -2.07], ["Mg", -0.11, 2.06, -2.07], ["Mg", 2.07, 2.08, 0.08], ["Mg", -0.1, 2.07, 2.22], ["Mg", -0.1, -2.24, -2.07], ["Mg", -2.24, 2.07, 0.08], ["Mg", -2.23, -0.12, -2.08], ["Mg", 2.08, -0.08, 2.23], ["Mg", 2.08, -2.24, 0.09]], "+2": [["O", 1.38, -1.37, 0.01], ["O", -1.4, 1.36, 0.01], ["O", 0.92, 0.92, -1.71], ["O", -0.93, -0.91, 1.71], ["Mg", 1.56, 1.55, 0.27], ["Mg", -1.58, -1.55, -0.24], ["Mg", 1.1, -1.17, -2.1], ["Mg", -1.19, 1.09, -2.1], ["Mg", 1.16, -1.09, 2.12], ["Mg", -1.12, 1.17, 2.13], ["O", -1.18, -1.16, -2.15], ["O", 1.15, 1.16, 2.18], ["Mg", 1.08, -3.27, 0.02], ["Mg", -1.1, 3.27, 0.0], ["Mg", 3.28, -1.09, 0.01], ["Mg", -3.3, 1.09, 0.01]], "+1": [["O", 1.29, -1.47, 0.19], ["O", -1.49, 1.27, 0.19], ["Mg", 1.5, 1.48, 0.6], ["Mg", -1.59, -1.57, 0.22], ["O", 0.96, 0.94, -1.9], ["Mg", -1.27, 1.0, -1.95], ["Mg", 1.03, -1.27, -1.95], ["O", -1.27, -1.26, -1.93], ["Mg", 1.0, -1.18, 2.3], ["Mg", -1.19, 0.99, 2.3], ["O", -1.18, -1.17, 2.25], ["O", 1.03, 1.02, 2.43], ["O", 0.97, 3.2, 0.22], ["O", 3.22, 0.97, 0.23], ["Mg", -1.19, 3.16, 0.2], ["Mg", 3.18, -1.19, 0.22]], "0": [["O", -1.4, 1.37, 0.15], ["O", 1.38, -1.38, 0.15], ["Mg", 1.52, 1.5, 0.5], ["Mg", -1.53, -1.52, 0.48], ["Mg", -1.11, 1.08, -1.98], ["Mg", 1.09, -1.1, -1.98], ["O", 1.13, 1.11, -2.06], ["O", -1.15, -1.15, -2.04], ["Mg", -1.07, 1.04, 2.24], ["Mg", 1.05, -1.06, 2.24], ["O", 1.16, 1.15, 2.41], ["O", -1.17, -1.17, 2.4], ["Mg", -1.08, 3.25, 0.17], ["Mg", 1.07, -3.26, 0.19], ["Mg", 3.26, -1.09, 0.18], ["Mg", -3.28, 1.06, 0.18]]}}}, "notes": {"on all the methods": ["Charges from +5 to 0 were calculated, in a supercell of 78 atoms whose images lie 9.9 Å apart. There, at one mean-value k-point, away from Γ, VASP relaxed 74 defect structures with PBEsol, and then, with r²SCAN, the best at each charge that the defect held. A relaxation stops, often at its first step in the second functional, once it is predicted to gain under 4 meV more in the first or 8 meV in the second (16 after its first step), and that gain is counted. One that runs out of steps may have up to 50 meV left. The size correction (after Kumagai and Oba) uses a static permittivity of 9.8. Of the structures in PBEsol, 44 began from random places, at charges of +4, +3, +2, +1 and 0, and one of these came to no usable end. Where PBEsol left other forms near the best there, the lowest few were relaxed in r²SCAN too. Last, nine in PBEsol began from the best structure of a nearby charge. That stage, with its finds carried to nearby charges, lowered the first supercell's own state by 0.53 eV at +4 and 0.08 eV at +3.", "Only its likeliest places and some random ones were calculated, so a lower one may have been missed.", "A guest that takes a host atom's site, and leaves that atom between the others, can count as this defect too, but the search often misses such forms. The values aren't compared with those of the two as separate defects, which may cost less.", "At a charge of +4 it has in effect taken one Mg's site in the first supercell, so the atom without a site is the host's.", "Only the nearest neighbours are listed, so longer bonds may be left out.", "Every value leaves out spin–orbit coupling, which in r²SCAN hardly changes the host's gap. It is strong in the 5d shell of Pt, so any level or spin that involves that shell is less sure.", "The host was relaxed with its symmetry kept. On a coarser k-mesh that both codes took, VASP's gap with the supercell's PAW files differs from our DFT code's in HSE06 by −0.033 eV (−0.5%), and in DD-RSH-CAM by −0.105 eV (−1.2%). The conduction-band bottom is set by our DFT code's gap, so depths below it from VASP's cells would change by as much against VASP's own.", "DD-RSH-CAM's share of exact exchange comes from the electronic permittivity in r²SCAN, and wasn't made self-consistent. Fitted to the screening in the random-phase approximation on r²SCAN's bands, its inverse range is 1.47 Å⁻¹.", "The search can still miss a lower structure. In 91 settled defects of a random sample, twelve further random starting structures at each charge that they held lowered the least energy at some Fermi level by over 0.1 eV in 11, in r²SCAN's first supercell. The median of those falls was 0.4 eV (17% of the gap), and the largest 1.9 eV. Counting unstable charges too, 27 of 424 states fell by over 0.1 eV. This record's values include no such further random structures.", "At a charge of +3, the stage with random starts replaced the search's earlier state, for a gain of under 0.5 eV. That earlier state didn't go on to any larger supercell or hybrid, where it could be the lower. ", "To scale any error here, 0.1 eV is 1.5% of this crystal's gap in HSE06. The tests and other runs of ours that the methods' notes cite mostly used earlier builds of the programs."], "on r²SCAN": ["Aligned by the mean electrostatic potential, HSE06's valence-band top lies 0.84 eV below r²SCAN's, and its conduction-band bottom 0.04 eV above r²SCAN's, whose gap is 5.66 eV with the supercell's settings. Unless it is said below, a deep level stays put while those edges move, so its depth changes by that edge's shift.", "With r²SCAN, VASP also relaxed the states that are stable or nearly so in a larger supercell, of 160 atoms whose images lie 12.6 Å apart, and corrected them likewise. That changed their energies by −0.60 eV at +4, −0.48 eV at +3, −0.26 eV at +2, −0.19 eV at +1 and −0.15 eV at 0. The results include those changes, while the structures and the relaxation that follows a capture are the first cell's. Any other charge takes the change of the nearest one that was repeated. Counting from the valence-band top, the first cell alone gave (+4/+2) at 0.63 eV; (+2/+1) at 2.38 eV; (+1/0) at 2.75 eV. A still larger cell might move (+4/+2) and the formation energy by up to as much again, either way.", "The level (+4/+2) takes more than one electron at once, but there the charge +3 lies 0.04 eV higher, so near that a negative U isn't shown.", "At a charge of +4, it has 6 O at 2.01 to 2.12 Å and 1 Mg at 2.28 Å, and one Mg atom has moved 2.1 Å away from it. At a charge of +2, it has 4 O at 1.94 to 2.15 Å and 2 Mg at 2.22 Å, and 2 Mg atoms have moved 0.8 Å away from it. At a charge of +1, with one unpaired electron and 58% of the atoms' spin on one Pt, it has 3 O at 1.97 to 2.33 Å and 2 Mg at 2.19 to 2.25 Å, and one Mg atom has moved 0.9 Å away from it. At a charge of 0, it has 2 O at 1.96 Å and 2 Mg at 2.20 Å, and 2 Mg atoms have moved 0.7 Å away from it.", "At a charge of +1 the defect can capture an electron from the conduction-band bottom, which frees 3.75 eV. The atoms then move, by 2.9 amu^½ Å in mass-weighted distance, and give 1.40 eV to phonons, so the emission peaks at 2.35 eV. Of that relaxation, 0.50 eV is the correction for the cell's size, mostly for the ions' polarisation beyond it. The motion and its forces are only those within the cell. By the forces that set off that motion, the phonons' mean energy is 64 meV, and so the Huang–Rhys factor is 22. That makes the band 0.71 eV wide at half its height in the cold, and 0.77 eV at 300 K. The two states' parabolas cross 0.99 eV up, which is the classical barrier to capture without light. Any error in HSE06's gap passes into these energies. Stiff modes rule the phonons' mean energy, so the Huang–Rhys factor is a lower bound. This isn't the light of a transition within Pt's own d or f shells, which wasn't calculated. In our tests of an earlier version of this method in GaN, emission peaks were 0.15 to 0.9 eV too low, or 4 to 26% of its gap.", "Where Pt has a partly filled d or f shell, its levels are less sure, since r²SCAN misplaces such a shell. No run was made at a negative charge, since the search stops where PBEsol shows no level of the defect's own for more electrons, so such a state isn't ruled out.", "With the Fermi level at the valence-band top, the formation energy is 5.07 eV at a charge of +5. By these runs that charge is never stable, and in a larger cell the defect may not keep it.", "The size correction reaches 5.2 eV in the first supercell, so the energy at a charge of +4, +3 and +2 is less sure. The level (+4/+2) lies inside r²SCAN's own valence band, and would leave the gap if it moved with that edge to HSE06's. HSE06 often makes so wide a gap too narrow, by a few tenths of an eV or, in the widest, by over 2 eV, so levels may lie further from one edge or both than is given, and one just inside the true gap may be missed. The edges' error also passes into the formation energies of charged states, and of those with a shallow or localised carrier.", "The chemical potentials rest on energies at 0 K in r²SCAN, by our DFT code, of the elements, the host and any competing phases, each relaxed within its symmetry and searched for lower magnetic states in small cells. Those phases were picked from lists of known and predicted crystals by earlier calculations and learned potentials' estimates, so one may have been missed. Unmeasured cells that seem to be only the host with a little of the guest weren't counted."], "on HSE06": ["Our DFT code then relaxed the perfect cell and six of the defect's structures in HSE06, on the same lattice. The perfect cell's atoms hardly moved. The valence-band top is the perfect cell's highest level, moved by HSE06's step from its k-point to the true top, and the gap of 6.5 eV is HSE06's by our DFT code.", "At each structure's end our DFT code searched for a lower electronic state, with the net spin free. The atoms were held in that search, so it can miss a state that is lower only once they have moved. For the states that count it found none more than 0.03 eV lower.", "With r²SCAN, VASP also relaxed the states that are stable or nearly so in a larger supercell, of 160 atoms whose images lie 12.6 Å apart, and corrected them likewise. That changed their energies by −0.60 eV at +4, −0.48 eV at +3, −0.26 eV at +2, −0.19 eV at +1 and −0.15 eV at 0. HSE06 wasn't run in that cell, and its energies at those charges are given the same changes. A still larger cell might move a level by up to as much again, either way. Any other charge takes the change of the nearest one that was repeated.", "As the Fermi level rises through the gap, the defect's charge goes from +4 to +2, then +1, then 0. (+4/+2) lies 0.76 eV above the valence-band top and 5.78 eV below the conduction-band bottom. It takes more than one electron at once (negative U), and there the charge +3 lies 0.19 eV higher. (+2/+1) lies 2.54 eV above the valence-band top and 3.99 eV below the conduction-band bottom. (+1/0) lies 2.71 eV above the valence-band top and 3.83 eV below the conduction-band bottom. No negative state was found to be stable in the gap.", "Counting from the valence-band top, the study from r²SCAN's energies, in the same gap, has (+4/+2) at 0.80 eV; (+2/+1) at 2.46 eV; (+1/0) at 2.79 eV.", "At a charge of +4, it has 6 O at 1.98 to 2.09 Å and 1 Mg at 2.29 Å, and one Mg atom has moved 2.1 Å away from it. At a charge of +2, it has 4 O at 1.93 to 2.11 Å and 2 Mg at 2.24 Å, and 2 Mg atoms have moved 0.8 Å away from it. At a charge of +1, with one unpaired electron and 55% of the atoms' spin on one Pt, it has 3 O at 1.95 to 2.29 Å and 2 Mg at 2.20 to 2.26 Å, and one Mg atom has moved 0.9 Å away from it. At a charge of 0, it has 2 O at 1.95 Å and 2 Mg at 2.20 Å, and 2 Mg atoms have moved 0.7 Å away from it.", "The defect's own relaxation in HSE06 gained 0.11 eV at +5, 0.06 eV at +4, 0.06 eV at +3, 0.04 eV at +2, 0.04 eV at +1 and 0.01 eV at 0.", "At a charge of +1 the defect can capture an electron from the conduction-band bottom, which frees 3.83 eV. The atoms then move, by 3.1 amu^½ Å in mass-weighted distance, and give 1.48 eV to phonons, so the emission peaks at 2.35 eV. Of that relaxation, 0.50 eV is the correction for the cell's size, mostly for the ions' polarisation beyond it. The motion and its forces are only those within the cell. By the forces that set off that motion, the phonons' mean energy is 65 meV, and so the Huang–Rhys factor is 23. That makes the band 0.73 eV wide at half its height in the cold, and 0.79 eV at 300 K. The two states' parabolas cross 0.93 eV up, which is the classical barrier to capture without light. Any error in HSE06's gap passes into these energies. Stiff modes rule the phonons' mean energy, so the Huang–Rhys factor is a lower bound. This isn't the light of a transition within Pt's own d or f shells, which wasn't calculated. This hybrid's light, as it's calculated here, wasn't checked against measurement.", "Where Pt has a partly filled d or f shell, its levels are less sure, since its starting structures and spins come from semilocal functionals, and a hybrid too can misplace such a shell. No run was made at a negative charge, since the search stops where PBEsol shows no level of the defect's own for more electrons, so such a state isn't ruled out.", "The charge +1 is stable by only 0.08 eV, which is within this method's error, so it may not be stable at all. HSE06 often makes so wide a gap too narrow, by a few tenths of an eV or, in the widest, by over 2 eV, so levels may lie further from one edge or both than is given, and one just inside the true gap may be missed."], "on DD-RSH-CAM": ["Our DFT code then relaxed the perfect cell and six of the defect's structures in DD-RSH-CAM, on the same lattice. The perfect cell's atoms hardly moved. The valence-band top is the perfect cell's highest level, moved by DD-RSH-CAM's step from its k-point to the true top, and the gap of 8.5 eV is DD-RSH-CAM's by our DFT code. DD-RSH-CAM's share of exact exchange falls from 100% at short range to 33% at long range, which is the inverse of the crystal's electronic permittivity, and is half way between at 0.3 Å.", "At each structure's end our DFT code searched for a lower electronic state, with the net spin free. The atoms were held in that search, so it can miss a state that is lower only once they have moved. For the states that count it found none more than 0.03 eV lower.", "With r²SCAN, VASP also relaxed the states that are stable or nearly so in a larger supercell, of 160 atoms whose images lie 12.6 Å apart, and corrected them likewise. That changed their energies by −0.60 eV at +4, −0.48 eV at +3, −0.26 eV at +2, −0.19 eV at +1 and −0.15 eV at 0. DD-RSH-CAM wasn't run in that cell, and its energies at those charges are given the same changes. A still larger cell might move a level by up to as much again, either way. Any other charge takes the change of the nearest one that was repeated.", "As the Fermi level rises through the gap, the defect's charge goes from +4 to +2, then +1, then 0. (+4/+2) lies 1.96 eV above the valence-band top and 6.57 eV below the conduction-band bottom. It takes more than one electron at once, but there the charge +3 lies 0.09 eV higher, so near that a negative U isn't shown. (+2/+1) lies 3.97 eV above the valence-band top and 4.56 eV below the conduction-band bottom. (+1/0) lies 4.08 eV above the valence-band top and 4.44 eV below the conduction-band bottom. No negative state was found to be stable in the gap.", "Counting from the valence-band top, the study from r²SCAN's energies, in HSE06's gap of 6.5 eV, has (+4/+2) at 0.80 eV; (+2/+1) at 2.46 eV; (+1/0) at 2.79 eV. That puts (+4/+2) 5.74 eV, (+2/+1) 4.08 eV and (+1/0) 3.75 eV below HSE06's conduction-band bottom.", "At a charge of +4, it has 6 O at 1.96 to 2.07 Å and 1 Mg at 2.29 Å, and one Mg atom has moved 2.1 Å away from it. At a charge of +2, it has 4 O at 1.93 to 2.08 Å and 2 Mg at 2.24 Å, and 2 Mg atoms have moved 0.8 Å away from it. At a charge of +1, with one unpaired electron and 59% of the atoms' spin on one Pt, it has 3 O at 1.94 to 2.30 Å and 2 Mg at 2.22 to 2.26 Å, and one Mg atom has moved 0.9 Å away from it. At a charge of 0, it has 2 O at 1.95 Å and 2 Mg at 2.20 Å, and 2 Mg atoms have moved 0.7 Å away from it.", "The defect's own relaxation in DD-RSH-CAM gained 0.41 eV at +5, 0.16 eV at +4, 0.15 eV at +3, 0.10 eV at +2, 0.06 eV at +1 and 0.03 eV at 0.", "At a charge of +1 the defect can capture an electron from the conduction-band bottom, which frees 4.44 eV. The atoms then move, by 3.2 amu^½ Å in mass-weighted distance, and give 1.58 eV to phonons, so the emission peaks at 2.87 eV. Of that relaxation, 0.51 eV is the correction for the cell's size, mostly for the ions' polarisation beyond it. The motion and its forces are only those within the cell. By the forces that set off that motion, the phonons' mean energy is 67 meV, and so the Huang–Rhys factor is 24. That makes the band 0.76 eV wide at half its height in the cold, and 0.82 eV at 300 K. The two states' parabolas cross 1.3 eV up, which is the classical barrier to capture without light. Any error in DD-RSH-CAM's gap passes into these energies. Stiff modes rule the phonons' mean energy, so the Huang–Rhys factor is a lower bound. This isn't the light of a transition within Pt's own d or f shells, which wasn't calculated. This hybrid's light, as it's calculated here, wasn't checked against measurement.", "Where Pt has a partly filled d or f shell, its levels are less sure, since its starting structures and spins come from semilocal functionals, and a hybrid too can misplace such a shell. No run was made at a negative charge, since the search stops where PBEsol shows no level of the defect's own for more electrons, so such a state isn't ruled out.", "The charge +1 is stable by only 0.05 eV, which is within this method's error, so it may not be stable at all. In our tests on oxides of Zn, Cd or main-group metals, DD-RSH-CAM's gap was usually wider than the measured one, in nine of them by 0.7 eV on average. So this gap may be too wide, and levels may lie nearer one edge or both than is given."]}, "run_times": ["HSE06 single point, with a search for lower states, in our DFT code, 2 runs (78 to 79 atoms): 170 to 186 s each on 8 vCPUs (AMD EPYC, Intel Xeon).", "HSE06 relaxation, with a search for lower states, in our DFT code, 7 runs (78 to 79 atoms): 87 to 2,022 s each on 8 vCPUs (AMD EPYC, Intel Xeon).", "HSE06 band edges of the host in our DFT code (2 atoms): 5 s on 16 vCPUs (AMD EPYC).", "DD-RSH-CAM single point, with a search for lower states, in our DFT code, 2 runs (78 to 79 atoms): 275 to 409 s each on 8 vCPUs (AMD EPYC, Intel Xeon).", "DD-RSH-CAM relaxation, with a search for lower states, in our DFT code, 7 runs (78 to 79 atoms): 150 to 6,851 s each on 8 vCPUs (AMD EPYC, Intel Xeon).", "DD-RSH-CAM band edges of the host in our DFT code (2 atoms): 6 s on 16 vCPUs (AMD EPYC).", "HSE06 single point of a reference in our DFT code (1 atoms): 17 s on 8 vCPUs (AMD EPYC).", "r²SCAN single point, with a search for lower states, in our DFT code, 5 runs (78 to 79 atoms): 57 to 129 s each on 8 vCPUs (Intel Xeon).", "r²SCAN single point of a reference in our DFT code (1 atoms): 3 s on 8 vCPUs (AMD EPYC).", "G₀W₀ of the host in our DFT code (2 atoms): 9 s on 16 vCPUs (Intel Xeon).", "G₀W₀ of a doped supercell in our DFT code, 3 runs (79 atoms): 37 to 345 s each on 16 vCPUs (AMD EPYC, Intel Xeon)."]}